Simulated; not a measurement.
{"formula": "HgZn2Se3", "space_group": "Cc", "property": "surface energy and band edges", "of": {"face": "(0 1 0)", "termination": "HgZnSe, with Se at 0.13 Å beneath it as cut"}, "method": {"name": "r²SCAN+rVV10 on a slab, with HSE06 for the band edges that are marked so", "program": "dft", "known_error": "In our tests on ten faces, ionisation energies were on average 0.4 eV off in HSE06 and 0.8 in r²SCAN, and up to 1.1 and 1.7 too low (MgO), and seven faces' affinities 0.3 and 0.4 eV off on average, and up to 0.9 and 1.2; the surface energy is untested."}, "notes": ["The cut breaks 4.2 Hg–Se (2.66 Å) and 4.2 Zn–Se (2.45 Å) bonds per nm², for the two new faces together.", "The slab is bare and stoichiometric. A learned potential (PET-OMat) chose its cut and starting positions, from which r²SCAN+rVV10 relaxed it, with its middle held. A reconstruction may have been missed.", "The remaining notes are on the crystal's structure and ground state.", "Without spin–orbit coupling, a narrow gap in r²SCAN+rVV10 of a compound of Sb, Te, Hg or Tl can be too wide as well as too narrow.", "With spin–orbit coupling a gap in r²SCAN+rVV10 is usually too narrow, so it needn't be nearer the real one than the gap without."], "structure": {"cell": {"a": 7.094, "b": 12.335, "c": 7.073, "beta": 109.09}, "sites": [["Hg", "4a", 0, 0.0873, 0], ["Zn", "4a", 0.0025, 0.417, 0.0037], ["Zn", "4a", 0.0034, 0.2545, 0.5056], ["Se", "4a", 0.1055, 0.4184, 0.3698], ["Se", "4a", 0.1379, 0.2629, 0.8726], ["Se", "4a", 0.1405, 0.0947, 0.3961]], "relaxed_in": "r²SCAN+rVV10", "starting_structure": "a calculated one from the Alexandria database", "slab": {"atoms": 36, "thickness_A": 18.5, "surface_cell": {"a": 7.07, "b": 7.09, "gamma": 109.1}}}, "values": {"surface_energy_J_per_m2": 0.43, "ionisation_energy_eV": 5.84, "electron_affinity_eV": 4.97, "ionisation_energy_hse06_eV": 6.15, "electron_affinity_hse06_eV": 4.71, "gap_at_face_eV": 0.87, "tensile_surface_stress_averaged_over_directions_N_per_m": 0.2, "outer_atoms_move_out_from_slab_middle_A": {"Hg": -0.48, "Zn": -0.56, "Se": 0.14}}, "ground_state": {"method": "r²SCAN+rVV10", "program": "dft", "energy_above_hull_meV_per_atom": 15, "magnetic_order": "none"}, "notes_on_the_results": {"notes": ["The values leave out spin–orbit coupling, which takes the crystal's gap from 0.87 to 0.76 eV, and can move both band edges."]}, "run_times": {"this_property": ["The learned potential PET-OMat, first guess at the structure, which DFT may not use (12 atoms): 9 s on 4 vCPUs (AMD EPYC).", "The learned potential PET-OMat, screening and relaxations of candidate slabs, 4 runs (at most 128 atoms): from 47 s (1 face) to 4.0 min (14 faces) on 16 vCPUs, summing to 8.6 min.", "r²SCAN+rVV10 relaxation in a fixed cell, 6 runs (cell with vacuum): from 53 s (24 atoms, 16 k-points, 5 steps) to 5.5 min (96 atoms, 8 k-points, 4 steps) on 16 vCPUs (AMD EPYC), summing to 13 min.", "r²SCAN+rVV10 single point, 17 runs: from 19 s (12 atoms, 136 k-points) to 3.3 min (96 atoms, 8 k-points, cell with vacuum) on 16 vCPUs (AMD EPYC), summing to 27 min.", "r²SCAN+rVV10 single point, 3 runs: from 43 s (12 atoms, 96 k-points) to 63 s (24 atoms, 9 k-points, cell with vacuum) on 4 vCPUs (AMD EPYC), summing to 2.5 min.", "r²SCAN+rVV10 single point with band energies, 3 runs (cell with vacuum): from 2.1 min (36 atoms, 16 k-points, bands at 20 k-points) to 5.6 min (96 atoms, 9 k-points, bands at 12 k-points) on 16 vCPUs (AMD EPYC), summing to 13 min.", "r²SCAN+rVV10 single point with band energies (12 atoms, 4×4×4 k-mesh, bands at 1 k-point): 27 s on 4 vCPUs (AMD EPYC).", "HSE06 single point (12 atoms, 4×4×4 k-mesh): 26 s on 16 vCPUs (AMD EPYC).", "HSE06 single point, 2 runs (cell with vacuum): 12 min (24 atoms, 9 k-points) and 83 min (60 atoms, 3 k-points) on 16 vCPUs (AMD EPYC).", "HSE06 single point (60 atoms, 4 k-points, cell with vacuum): 60 min on 32 vCPUs (AMD EPYC).", "Together these used 74 vCPU-hours.", "These runs were for 5 cuts of its faces together."]}}